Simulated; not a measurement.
{"material": "amorphous C₇₈H₂₂ at 1.914 g/cm³", "nominal_atomic_percent": {"C": 78.0, "H": 22.0}, "how_its_cells_were_made": "Learned potentials (NEPs) cooled 6 melts of about 118 atoms (starting temperature 4000 K) at 140 K/ps, at the stated density. Of several coolings of each, the amorphous one of lowest energy was annealed by the learned potential PET-MAD. The amorphous ones were 5 from NEP89. VASP, in r²SCAN+rVV10 without spin, then relaxed each glass's atoms at 0 K. Springs hindered gas molecules from forming while it was hot. The density is an input. So fast a quench leaves far more dangling bonds than a real film has, and the composition may really crystallise or unmix.", "remarks": ["Some of these results are doubtful; see the notes after them."], "cells": 5, "density": {"method": "It's an input.", "g_per_cm3": 1.91}, "pressure": {"method": "The static pressure at that density, in r²SCAN+rVV10 by our DFT code.", "known_error": "It was within 1.5 GPa of VASP's in 19 films. It depends on the quench, and isn't a prediction of a deposited film's stress.", "gpa": -0.2}, "thermal_conductivity": {"method": "Calculated by the harmonic theory of Allen and Feldman, in r²SCAN+rVV10 without spin, by our plane-wave PAW DFT code. That relaxed each cell's atoms again at its volume, to 0.003 eV/Å, and found its force constants by perturbation theory, at 500 eV and the k-point (¼, ¼, ¼). They were interpolated to 4×4×4 wavevectors. The long-ranged forces of the Born charges are left out in every cell, where the filled and empty levels at that k-point, which may be a defect's, lie within 0.5 eV, and the levels there are smeared by 0.05 eV. A mode's diffusivity sums its couplings to the others by the heat flux, and we gave that sum's delta function a Gaussian's standard deviation of 2.5 to 2.6 meV, which is four spacings of the lower half of the modes. The modes have Bose–Einstein statistics, and the structure is frozen at every temperature. Anharmonicity, the long free paths of sound waves, any electrons' heat and a film's interfaces are left out.", "known_error": "It failed its check, and can read far too low. For 17 films of silicon nitride, silicon and carbon at room temperature, it gave a median 0.7 of the measured value, and 0.4 to 1.0 for eight in ten. It told them apart no better than one constant does. Hydrogenated silicon came out at a third of the measured value, and a bulk diamond-like carbon at under a tenth. Three carbon films read 0.8 to 1.5 at room temperature, and 0.4 to 0.9 at 100 K.", "numerical_tests": "In tests on ten networks' cells, more k-points moved the value at 300 K by 1% or less, and the Born charges' forces by up to 3%. Twice the atoms raised silicon's by 11%. VASP's force constants, with our own sum, agreed within about 1% in one cell.", "cautions": ["Some of these results are doubtful; see the notes after them."], "at_300_k_w_per_m_k": 1.35, "its_standard_error_over_the_cells": 0.03, "by_cell_at_300_k_w_per_m_k": {"1": 1.38, "2": 1.25, "3": 1.43, "4": 1.31, "5": 1.38}, "thermal_diffusivity_at_300_k_mm2_per_s": 0.803, "by_temperature_w_per_m_k": {"100 K": 0.402, "150 K": 0.677, "200 K": 0.935, "250 K": 1.16, "300 K": 1.35, "400 K": 1.64, "500 K": 1.83, "600 K": 1.96}, "notes_on_the_results": {"cautions": ["In cells 1, 4 and 5, halving or doubling the Gaussian changes the value at 100 K by 15 to 17%."]}}, "minimum_thermal_conductivity": {"method": "Cahill and Pohl's formula, for comparison, with the speeds of sound from Voigt's averages of VASP's r²SCAN+rVV10 elastic constants. For those a learned potential proposed how the ions follow a strain.", "known_error": "For 17 films, the value at 300 K was a median 0.75 of the measured one, and 0.55 to 1.5 for eight in ten. It told them apart no better than one constant does.", "longitudinal_and_transverse_speeds_km_per_s": [10.6, 6.1], "at_300_k_w_per_m_k": 1.8, "at_high_temperature_w_per_m_k": 3.1}, "thermodynamics": {"method": "Our harmonic sums over the same r²SCAN+rVV10 modes of our DFT code, at constant volume.", "known_error": "They weren't checked against measurements. They leave out anharmonicity, expansion, the glass transition and the configurational entropy.", "heat_capacity_j_per_g_k": {"100 K": 0.181, "150 K": 0.344, "200 K": 0.521, "250 K": 0.703, "300 K": 0.88, "400 K": 1.2, "500 K": 1.46, "600 K": 1.66}, "vibrational_entropy_at_300_k_j_per_k_and_mole_of_atoms": 5.74, "zero_point_energy_mev_per_atom": 194.0}, "vibrations": {"method": "Our sums over the same harmonic r²SCAN+rVV10 modes and Allen–Feldman diffusivities of our DFT code, with the cells pooled. A participation ratio is 1 where all atoms share a mode's energy equally.", "known_error": "They weren't checked against measurements. In four cells of various glasses, VASP's wavenumbers agreed within about 5 cm⁻¹ (root mean square). So small a cell describes the lowest band poorly, and overstates a localised mode's participation ratio.", "columns": ["per cent of the modes", "their mean diffusivity in mm²/s", "per cent of the conductivity at 300 K", "their mean participation ratio at Γ"], "by_wavenumber_per_cm": {"0 to 200": [4.9, 1.303, 22.9, 0.32], "200 to 400": [10.4, 0.965, 31.1, 0.4], "400 to 600": [12.3, 0.809, 23.4, 0.45], "600 to 800": [14.7, 0.637, 14.8, 0.42], "800 to 1000": [12.2, 0.436, 5.2, 0.27], "1000 to 1200": [10.7, 0.315, 1.9, 0.27], "1200 to 1400": [14.3, 0.159, 0.7, 0.23], "1400 to 1600": [11.0, 0.083, 0.1, 0.15], "1600 to 1800": [1.9, 0.021, 0.0, 0.05], "1800 to 2000": [0.1, 0.0, 0.0, 0.02], "2000 to 2200": [0.1, 0.0, 0.0, 0.02], "2800 to 3000": [1.1, 0.001, 0.0, 0.01], "3000 to 3200": [4.2, 0.001, 0.0, 0.01], "3200 to 3400": [2.0, 0.002, 0.0, 0.01], "3400 to 3600": [0.1, 0.0, 0.0, 0.01]}}, "notes_on_the_results": {"remarks": ["1 of the 6 melts ended with crystallites or stacked layers, and is left out.", "The cells together hold free molecules, which a real film might lose: 1 C2H4."]}, "run_times": ["r²SCAN+rVV10 relaxation, perturbation theory and Allen–Feldman sums in our DFT code, 5 runs (118 to 119 atoms): 293 to 492 s each on 16 vCPUs (AMD EPYC)."]}